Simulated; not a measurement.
{"formula": "Ca2CuAuP2", "space_group": "P-6m2", "property": "Mössbauer parameters", "of": {"nucleus": "197Au"}, "method": {"name": "r²SCAN", "program": "dft", "known_error": "Those of linear gold(I) were 11 to 38% too small, and those of square-planar gold(III) up to 1.9 mm/s off, most of all where the measured one is near zero."}, "notes": ["Spin–orbit coupling is left out, which can move the gradients at and beside Au. In our tests it moved some heavy elements' by next to nothing, and Bi's in Bi₂Se₃ by over half.", "The line was fitted to shifts from −1.47 to +2.45 mm/s, so one outside that range may be further off."], "structure": {"cell": {"a": 4.152, "c": 7.914}, "sites": [["Ca", "2g", 0, 0, 0.2454], ["Cu", "1c", "1/3", "2/3", 0], ["Au", "1f", "2/3", "1/3", 0.5], ["P", "1d", "1/3", "2/3", 0.5], ["P", "1e", "2/3", "1/3", 0]], "relaxed_in": "r²SCAN", "starting_structure": "a calculated one from the Open Quantum Materials Database"}, "values": {"sites": {"Au": {"isomer_shift_mm_per_s": null, "quadrupole_splitting_mm_per_s": 6.42, "Vzz_1e21_V_per_m2": 60.5, "asymmetry": 0, "Vzz_axis": "along c"}}}, "ground_state": {"method": "r²SCAN", "program": "dft", "energy_above_hull_meV_per_atom": 28, "magnetic_order": "none"}, "notes_on_the_results": {"notes": ["The parameters are for atoms at rest. Velocities are for the γ ray of 77.3 keV. The splitting has the sign of eQVzz, for the ground level's tabulated quadrupole moment Q of +547 mb (Stone, IAEA, INDC(NDS)-0833, 2021).", "At Au the isomer shift comes out as +3.90 mm/s.", "By Löwdin's projections in the DFT code, Au's d orbitals hold 9.59 electrons, and dxy + dx²−y² − (dxz + dyz)/2 − dz² is −0.06, with z along the axis of Vzz. These counts move charge from anions to cations, so they compare only between sites with like neighbours, and to about 0.03 electron. A positive imbalance makes Vzz more positive, but uneven p orbitals, which aren't counted, often outweigh it.", "The isomer shift is against a source in Pt, from the density at the nucleus by a straight line that is fitted to the measured shifts of 12 sites. It misses those by nearly a fifth of their range, so the shift isn't given as a value."]}, "run_times": {"this_property": ["r²SCAN single point with electric field gradients (6 atoms, 4,400 k-points): 27 s on 4 vCPUs (Intel Xeon).", "r²SCAN single point with electric field gradients on a coarser k-mesh as a check (6 atoms, 1,800 k-points): 13 s on 4 vCPUs (Intel Xeon).", "r²SCAN single point (6 atoms, 1,008 k-points): 19 s on 4 vCPUs (AMD EPYC).", "Together these used 3.9 vCPU-minutes."]}}